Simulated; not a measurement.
{"series": "Exchange of hfac in Cu(hfac)(vtms) with a co-reactant, in the gas", "what_changes": "the co-reactant", "about": "These values are gathered from the members' own records, and the series may have further members that aren't given here. A pair of members is compared in the methods that have both. The methods disagree on it if two put it in opposite orders, each by more than any stated margin, and it's otherwise too close to tell if one is within that margin. Signs are counted likewise. A percentage is null where the mean size is within the margin. Agreement between methods doesn't show that they're right.", "quantities": [{"quantity": "the reaction's enthalpy at 298 K, in kJ/mol", "methods_and_checks": ["Single points, in Gaussian bases, on PBE0-D3(BJ) structures, with shared vibrational and spin–orbit terms. CCSD(T) is in a triple-zeta basis, with MP2's correction to quadruple zeta. A member may never have been made. The check that follows covers only the members that are marked as within it. On 30 measured exchange enthalpies (nearly all the mean, per ligand, of replacing all of a centre's halides, methyls or hydrides with HF or water), ωB97M-V is off by a mean of 5 kJ/mol (11%), and passes the marks that were set beforehand."], "members": [{"member": "H2, which leaves H on the centre and gives H–hfac", "ωB97M-V": 163.7, "PBE0-D3(BJ)": 163.0, "r²SCAN-D4": 184.0, "ωB97M(2)": 176.5, "CCSD(T)": 182.2}, {"member": "HF, which leaves F on the centre and gives H–hfac", "ωB97M-V": 88.5, "PBE0-D3(BJ)": 89.1, "r²SCAN-D4": 92.7, "ωB97M(2)": 94.0, "CCSD(T)": 105.3}, {"member": "NH3, which leaves NH2 on the centre and gives H–hfac", "ωB97M-V": 151.3, "PBE0-D3(BJ)": 144.2, "r²SCAN-D4": 148.1, "ωB97M(2)": 147.7, "CCSD(T)": 151.9}, {"member": "H2O, which leaves OH on the centre and gives H–hfac", "ωB97M-V": 129.0, "PBE0-D3(BJ)": 126.1, "r²SCAN-D4": 128.4, "ωB97M(2)": 127.0, "CCSD(T)": 136.1}], "agreement": {"margin": 4.0, "all methods": {"on_each_member's_sign": {"agree": 4, "disagree": 0}, "on_each_pair's_order": {"agree": 6, "disagree": 0}}, "PBE0-D3(BJ) against ωB97M-V": {"on_each_member's_sign": {"agree": 4, "disagree": 0}, "on_each_pair's_order": {"agree": 6, "disagree": 0}, "mean_difference": -2.53, "mean_absolute_difference_as_percent_of_the_mean_size": 2.1, "mean_absolute_difference_in_changes_between_members_as_percent_of_their_mean_size": 10.2}, "r²SCAN-D4 against ωB97M-V": {"on_each_member's_sign": {"agree": 4, "disagree": 0}, "on_each_pair's_order": {"agree": 6, "disagree": 0}, "mean_difference": 5.18, "mean_absolute_difference_as_percent_of_the_mean_size": 5.3, "mean_absolute_difference_in_changes_between_members_as_percent_of_their_mean_size": 30.4}, "ωB97M(2) against ωB97M-V": {"on_each_member's_sign": {"agree": 4, "disagree": 0}, "on_each_pair's_order": {"agree": 6, "disagree": 0}, "mean_difference": 3.17, "mean_absolute_difference_as_percent_of_the_mean_size": 4.5, "mean_absolute_difference_in_changes_between_members_as_percent_of_their_mean_size": 22.9}, "CCSD(T) against ωB97M-V": {"on_each_member's_sign": {"agree": 4, "disagree": 0}, "on_each_pair's_order": {"agree": 6, "disagree": 0}, "mean_difference": 10.7, "mean_absolute_difference_as_percent_of_the_mean_size": 8.1, "mean_absolute_difference_in_changes_between_members_as_percent_of_their_mean_size": 25.6}}}]}